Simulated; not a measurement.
{"material": "amorphous Si₀.₇Hf₀.₃O₁.₂₂N₀.₅₂ on Si", "family": "amorphous insulators on silicon, germanium and other cubic channels", "design": {"channel": "Si", "host": "Si", "guest": "Hf", "share": 0.3, "nitrogen": 0.3}, "what": "one periodic stack of amorphous Si₀.₇Hf₀.₃O₁.₂₂N₀.₅₂ and Si(001), with two interfaces", "formula": "Hf14N28O68Si121", "method": "A stack is periodic, with two abrupt interfaces on Si(001), and has no native oxide, interlayer, hydrogen or fixed charge. The insulator has just enough extra anions to take the electrons of the faces' cut bonds. The insulator was melted and quenched between the faces by the learned potential PET-MAD, with every mass set to 25 u, under restraints that keep the channel whole, its back bonds free of anions, the anions apart and the film unpolarised. Then r²SCAN relaxed it for up to about eight steps at one k-point, with the channel's inner planes held, and lined up the two sides by the potentials at their atoms. The insulator's edges are medians over 6 cells of the glass alone, which PET-MAD quenched and r²SCAN relaxed. They are from PBE0 with 1/ε∞ of exact exchange, in one snapshot of PET-MAD's zero-point and 300 K vibrations. The channel's edges are HSE06's at r²SCAN's lattice, with the valence edge raised as spin–orbit coupling raises r²SCAN's. The code is our DFT code, but for the channel's lattice and spin–orbit shift and the glass's ε∞, which are VASP's.", "check_against_measurements": {"summary": "This method failed its check, against internal photoemission from one group on 12 channels and photoemission from seven groups on silicon. Between channels, a change in the insulator's conduction edge over the channel's valence edge was 0.68 eV off (root mean square), where 0.5 was allowed and predicting no change gives 0.70. A change of insulator was 0.69 eV off for electrons, against 0.64, and 0.87 for holes, against 0.92. Without silica, both were about twice as far off as predicting no change. Against internal photoemission, the conduction edges of insulators other than silica lay 0.5 eV too low on silicon, on average, and 0.5 eV too high on germanium. Barriers for holes were 0.7 eV too high on average, and Al₂O₃'s and HfO₂'s on silicon 0.9 to 2.3 eV too high. Nine of the alloy channels weren't compared, SiGe among them. The channel's gap, which the barrier for electrons subtracts, is unchecked, as are the density, the permittivity and the bonds.", "properties": {}}, "caveats": ["The potential feels no long-range field, and it sets where the ions near the interface end up, and so the interface's dipole. Melting eight pairs again in r²SCAN moved their mean barriers by up to 0.7 eV, and the standard errors leave that out.", "A stack has a gap if r²SCAN gives it over 0.3 eV at its one k-point. The others are averaged in, and the mean is unsound if they are the majority.", "By our own rule, a cell is partly crystallised if its cations' strongest Bragg peak is over half a perfect crystal's. Glassy ones have 0.15 to 0.4 of it, and some lie between.", "The hybrid's gaps of these glasses can miss those of real films by about 2 eV either way. Silica's is 9.9 eV against a measured 8.9 (Afanas'ev and Stesmans, 2000)."], "against_photoemission": "This very pair wasn't compared. In the check's Si₀.₅₇Hf₀.₄₃O₁.₂₆N₀.₄₉ on Si, the insulator's conduction edge over the channel's valence edge is 0.38 eV above one group's measured value, and the barrier for holes is 0.60 eV above one group's measured value. Nitrogen moves the valence edge, and this design may miss by another amount.", "this_stack": {"electron_barrier_ev": 2.073, "hole_barrier_ev": 3.037, "r2scan_gap_at_one_k_point_ev": 0.346}, "mean_of_all_stacks": {"electron_barrier_ev": 1.901, "hole_barrier_ev": 3.204, "percent_with_a_gap": 60.0}, "partly_crystallised": false, "strongest_bragg_peak_of_the_cations": 0.19, "mean_atom_of_the_channel_faces": {"bonds_to_insulator_anions": 2.0, "bonds_to_insulator_cations": 0.188, "bonds_along_the_face": 0.0, "share_with_under_four_bonds": 0.062}, "largest_force_left_ev_angstrom": 0.099, "quench_ps": 13.8, "structure_from_learned_potential": {"lattice_angstrom": [[10.88, 0.0, 0.0], [0.0, 10.88, 0.0], [0.0, 0.0, 32.087]], "sites_fractional": [["Si", 0.9769, 0.9583, 0.4158], ["Si", 0.2673, 0.285, 0.418], ["Si", 0.0178, 0.5413, 0.4205], ["Si", 0.2187, 0.726, 0.4302], ["Si", 0.5167, 0.0352, 0.4254], ["Si", 0.743, 0.2193, 0.4239], ["Si", 0.5052, 0.426, 0.4427], ["Si", 0.7823, 0.7578, 0.4234], ["Si", 0.1257, 0.3938, 0.3793], ["Si", 0.3798, 0.1363, 0.3805], ["Si", 0.1446, 0.8766, 0.3833], ["Si", 0.3514, 0.6414, 0.3805], ["Si", 0.6347, 0.3733, 0.3851], ["Si", 0.8799, 0.1167, 0.3813], ["Si", 0.6276, 0.8789, 0.3877], ["Si", 0.8816, 0.6355, 0.3755], ["Si", 0.0018, 0.2538, 0.3405], ["Si", 0.2574, 0.0068, 0.3394], ["Si", 0.0109, 0.76, 0.3377], ["Si", 0.2531, 0.5055, 0.3368], ["Si", 0.5073, 0.2572, 0.339], ["Si", 0.7468, 0.9962, 0.3397], ["Si", 0.5008, 0.7548, 0.343], ["Si", 0.7508, 0.5016, 0.3398], ["Si", 0.125, 0.125, 0.2967], ["Si", 0.375, 0.375, 0.2967], ["Si", 0.125, 0.625, 0.2967], ["Si", 0.375, 0.875, 0.2967], ["Si", 0.625, 0.125, 0.2967], ["Si", 0.875, 0.375, 0.2967], ["Si", 0.625, 0.625, 0.2967], ["Si", 0.875, 0.875, 0.2967], ["Si", 0.0, 0.0, 0.2543], ["Si", 0.25, 0.25, 0.2543], ["Si", 0.0, 0.5, 0.2543], ["Si", 0.25, 0.75, 0.2543], ["Si", 0.5, 0.0, 0.2543], ["Si", 0.75, 0.25, 0.2543], ["Si", 0.5, 0.5, 0.2543], ["Si", 0.75, 0.75, 0.2543], ["Si", 0.125, 0.375, 0.2119], ["Si", 0.375, 0.125, 0.2119], ["Si", 0.125, 0.875, 0.2119], ["Si", 0.375, 0.625, 0.2119], ["Si", 0.625, 0.375, 0.2119], ["Si", 0.875, 0.125, 0.2119], ["Si", 0.625, 0.875, 0.2119], ["Si", 0.875, 0.625, 0.2119], ["Si", 0.0, 0.25, 0.1695], ["Si", 0.25, 0.0, 0.1695], ["Si", 0.0, 0.75, 0.1695], ["Si", 0.25, 0.5, 0.1695], ["Si", 0.5, 0.25, 0.1695], ["Si", 0.75, 0.0, 0.1695], ["Si", 0.5, 0.75, 0.1695], ["Si", 0.75, 0.5, 0.1695], ["Si", 0.125, 0.125, 0.1271], ["Si", 0.375, 0.375, 0.1271], ["Si", 0.125, 0.625, 0.1271], ["Si", 0.375, 0.875, 0.1271], ["Si", 0.625, 0.125, 0.1271], ["Si", 0.875, 0.375, 0.1271], ["Si", 0.625, 0.625, 0.1271], ["Si", 0.875, 0.875, 0.1271], ["Si", 0.9954, 0.9993, 0.0839], ["Si", 0.2458, 0.2563, 0.0817], ["Si", 0.9988, 0.5, 0.083], ["Si", 0.2488, 0.7516, 0.0842], ["Si", 0.4927, 0.0038, 0.0857], ["Si", 0.7565, 0.2427, 0.0823], ["Si", 0.4999, 0.4951, 0.0868], ["Si", 0.7578, 0.7477, 0.0838], ["Si", 0.1149, 0.379, 0.0363], ["Si", 0.3705, 0.1264, 0.0401], ["Si", 0.1221, 0.8783, 0.0418], ["Si", 0.3605, 0.604, 0.046], ["Si", 0.6301, 0.3793, 0.0445], ["Si", 0.8666, 0.1019, 0.0356], ["Si", 0.6106, 0.8643, 0.0483], ["Si", 0.8904, 0.6307, 0.0374], ["Si", 0.0136, 0.2181, 0.9963], ["Si", 0.2236, 0.0166, 0.9973], ["Si", 0.0415, 0.739, 0.9916], ["Si", 0.2278, 0.5267, 0.9936], ["Si", 0.5237, 0.2363, 0.0036], ["Si", 0.7032, 0.9778, 0.9962], ["Si", 0.5039, 0.7112, 0.01], ["Si", 0.7326, 0.5247, 0.0029], ["O", 0.0835, 0.5464, 0.8431], ["Hf", 0.2538, 0.5211, 0.5682], ["Si", 0.0388, 0.4333, 0.87], ["Si", 0.5939, 0.6521, 0.4831], ["O", 0.126, 0.1301, 0.8283], ["O", 0.0592, 0.1948, 0.6108], ["O", 0.3239, 0.8985, 0.8746], ["Si", 0.2113, 0.8046, 0.5259], ["Si", 0.9021, 0.3644, 0.4889], ["O", 0.1498, 0.3473, 0.8877], ["O", 0.0464, 0.8842, 0.7344], ["O", 0.5675, 0.6876, 0.7422], ["O", 0.6133, 0.1797, 0.5373], ["O", 0.4256, 0.9838, 0.4632], ["Si", 0.4284, 0.3917, 0.8114], ["Si", 0.4655, 0.8012, 0.6681], ["Hf", 0.1034, 0.064, 0.5738], ["N", 0.8599, 0.8896, 0.8769], ["N", 0.623, 0.1131, 0.9837], ["Hf", 0.8856, 0.5572, 0.6578], ["O", 0.3837, 0.8772, 0.7002], ["O", 0.2488, 0.4126, 0.5178], ["Si", 0.3884, 0.0451, 0.8772], ["O", 0.128, 0.3721, 0.6634], ["O", 0.6773, 0.2938, 0.7296], ["O", 0.2944, 0.4267, 0.7177], ["N", 0.8993, 0.8526, 0.4462], ["O", 0.341, 0.6415, 0.8836], ["Si", 0.364, 0.9292, 0.5898], ["Si", 0.8316, 0.2644, 0.8489], ["O", 0.9569, 0.2631, 0.9495], ["Si", 0.5495, 0.1336, 0.9387], ["O", 0.5775, 0.5427, 0.6122], ["Hf", 0.2163, 0.827, 0.7226], ["O", 0.6245, 0.7254, 0.8974], ["Si", 0.5752, 0.3052, 0.6913], ["Hf", 0.341, 0.3338, 0.9116], ["N", 0.5256, 0.4528, 0.6886], ["N", 0.8086, 0.7839, 0.743], ["O", 0.2931, 0.7709, 0.4764], ["N", 0.2942, 0.152, 0.8981], ["O", 0.4216, 0.6175, 0.5563], ["O", 0.3794, 0.5395, 0.8041], ["O", 0.417, 0.8273, 0.6211], ["Hf", 0.2605, 0.1198, 0.7893], ["N", 0.5291, 0.0367, 0.901], ["O", 0.9526, 0.4729, 0.9091], ["Si", 0.8047, 0.2478, 0.6398], ["O", 0.0211, 0.2971, 0.5081], ["N", 0.6225, 0.133, 0.4476], ["O", 0.2205, 0.9538, 0.6015], ["Si", 0.7135, 0.8055, 0.6265], ["Si", 0.7979, 0.6053, 0.5092], ["Si", 0.4133, 0.8644, 0.4918], ["Hf", 0.1639, 0.5398, 0.6837], ["N", 0.6522, 0.603, 0.5296], ["N", 0.459, 0.7634, 0.9608], ["Si", 0.3485, 0.6592, 0.8345], ["O", 0.2926, 0.4478, 0.9568], ["O", 0.5559, 0.4215, 0.7844], ["Hf", 0.8839, 0.6036, 0.7555], ["O", 0.2659, 0.9215, 0.7796], ["O", 0.2064, 0.2384, 0.4609], ["O", 0.7914, 0.4648, 0.7782], ["Hf", 0.2972, 0.7677, 0.9307], ["O", 0.1512, 0.7752, 0.6659], ["O", 0.055, 0.5918, 0.6304], ["O", 0.232, 0.1694, 0.7295], ["N", 0.406, 0.0453, 0.8244], ["O", 0.5455, 0.3468, 0.4837], ["O", 0.1284, 0.1287, 0.9803], ["Si", 0.1728, 0.2866, 0.5079], ["O", 0.2026, 0.17, 0.5368], ["O", 0.0622, 0.9888, 0.9073], ["N", 0.8519, 0.7337, 0.6301], ["O", 0.2671, 0.6532, 0.7307], ["O", 0.4492, 0.2319, 0.7038], ["O", 0.6968, 0.9898, 0.8328], ["Si", 0.5626, 0.633, 0.5716], ["N", 0.6978, 0.8831, 0.953], ["N", 0.9987, 0.5547, 0.7102], ["N", 0.969, 0.9521, 0.6008], ["O", 0.112, 0.4131, 0.5835], ["Hf", 0.6724, 0.8986, 0.887], ["O", 0.8519, 0.4704, 0.52], ["O", 0.3369, 0.4896, 0.6248], ["Si", 0.844, 0.9925, 0.837], ["O", 0.8622, 0.1216, 0.6629], ["O", 0.4365, 0.3744, 0.8607], ["N", 0.6252, 0.8029, 0.6718], ["Si", 0.9954, 0.7784, 0.4828], ["O", 0.6246, 0.763, 0.5879], ["Si", 0.935, 0.8494, 0.7657], ["Si", 0.0496, 0.3408, 0.6224], ["Hf", 0.1101, 0.1501, 0.8872], ["Hf", 0.4372, 0.5642, 0.7354], ["O", 0.7225, 0.962, 0.6164], ["Si", 0.3569, 0.8978, 0.8202], ["Si", 0.6144, 0.7449, 0.9475], ["O", 0.4283, 0.6519, 0.6722], ["O", 0.9531, 0.3473, 0.8401], ["Si", 0.6886, 0.7305, 0.7154], ["N", 0.0881, 0.8774, 0.5086], ["N", 0.7848, 0.2686, 0.4745], ["O", 0.3677, 0.3928, 0.4286], ["O", 0.4384, 0.7718, 0.818], ["N", 0.1708, 0.6624, 0.9716], ["O", 0.7809, 0.4364, 0.9645], ["N", 0.3464, 0.8807, 0.5388], ["Si", 0.0793, 0.6936, 0.8337], ["O", 0.2195, 0.7169, 0.8176], ["O", 0.0749, 0.7629, 0.8792], ["Si", 0.9868, 0.8614, 0.9048], ["O", 0.4509, 0.048, 0.5947], ["O", 0.9424, 0.4399, 0.4476], ["O", 0.9152, 0.9713, 0.794], ["O", 0.7532, 0.5966, 0.7013], ["N", 0.0836, 0.6643, 0.4512], ["N", 0.6316, 0.6336, 0.9852], ["N", 0.3502, 0.2902, 0.7836], ["O", 0.5379, 0.7896, 0.4865], ["Si", 0.8644, 0.3709, 0.9309], ["Si", 0.4693, 0.5233, 0.6465], ["N", 0.481, 0.2664, 0.9509], ["O", 0.4962, 0.5684, 0.4583], ["Si", 0.8594, 0.0364, 0.6205], ["O", 0.8053, 0.1609, 0.5933], ["O", 0.9719, 0.805, 0.9517], ["O", 0.1748, 0.6976, 0.5603], ["O", 0.8896, 0.1283, 0.8553], ["O", 0.7287, 0.2653, 0.8128], ["Si", 0.6371, 0.2296, 0.491], ["Hf", 0.0407, 0.7768, 0.6172], ["Si", 0.3281, 0.2837, 0.7297], ["N", 0.6451, 0.2491, 0.6459], ["Si", 0.6917, 0.3587, 0.775], ["O", 0.7794, 0.3072, 0.8947], ["O", 0.2619, 0.9304, 0.9585], ["N", 0.9784, 0.723, 0.796], ["Hf", 0.6112, 0.1268, 0.5957], ["N", 0.7364, 0.6531, 0.4607], ["N", 0.8922, 0.3732, 0.6341], ["O", 0.9105, 0.7019, 0.5165]]}, "structure_after_r2scan": {"lattice_angstrom": [[10.88, 0.0, 0.0], [0.0, 10.88, 0.0], [0.0, 0.0, 32.087]], "sites_fractional": [["Si", 0.9932, 0.9767, 0.4259], ["Si", 0.2739, 0.2838, 0.4172], ["Si", 0.0238, 0.5395, 0.4207], ["Si", 0.2232, 0.7254, 0.4302], ["Si", 0.523, 0.0324, 0.4255], ["Si", 0.751, 0.2139, 0.4235], ["Si", 0.513, 0.4218, 0.4431], ["Si", 0.7935, 0.7618, 0.4244], ["Si", 0.1292, 0.391, 0.3792], ["Si", 0.3843, 0.1329, 0.3806], ["Si", 0.1472, 0.8776, 0.3853], ["Si", 0.3541, 0.6398, 0.3794], ["Si", 0.6408, 0.3696, 0.3852], ["Si", 0.8848, 0.1054, 0.3804], ["Si", 0.6335, 0.8771, 0.3881], ["Si", 0.8865, 0.6354, 0.3762], ["Si", 0.0013, 0.2522, 0.3406], ["Si", 0.2581, 0.005, 0.3398], ["Si", 0.015, 0.7616, 0.3386], ["Si", 0.2534, 0.5043, 0.3365], ["Si", 0.5087, 0.2577, 0.3392], ["Si", 0.746, 0.9965, 0.3389], ["Si", 0.5026, 0.7559, 0.3427], ["Si", 0.7527, 0.5029, 0.3401], ["Si", 0.125, 0.125, 0.2967], ["Si", 0.375, 0.375, 0.2967], ["Si", 0.125, 0.625, 0.2967], ["Si", 0.375, 0.875, 0.2967], ["Si", 0.625, 0.125, 0.2967], ["Si", 0.875, 0.375, 0.2967], ["Si", 0.625, 0.625, 0.2967], ["Si", 0.875, 0.875, 0.2967], ["Si", 0.0, 0.0, 0.2543], ["Si", 0.25, 0.25, 0.2543], ["Si", 0.0, 0.5, 0.2543], ["Si", 0.25, 0.75, 0.2543], ["Si", 0.5, 0.0, 0.2543], ["Si", 0.75, 0.25, 0.2543], ["Si", 0.5, 0.5, 0.2543], ["Si", 0.75, 0.75, 0.2543], ["Si", 0.125, 0.375, 0.2119], ["Si", 0.375, 0.125, 0.2119], ["Si", 0.125, 0.875, 0.2119], ["Si", 0.375, 0.625, 0.2119], ["Si", 0.625, 0.375, 0.2119], ["Si", 0.875, 0.125, 0.2119], ["Si", 0.625, 0.875, 0.2119], ["Si", 0.875, 0.625, 0.2119], ["Si", 0.0, 0.25, 0.1695], ["Si", 0.25, 0.0, 0.1695], ["Si", 0.0, 0.75, 0.1695], ["Si", 0.25, 0.5, 0.1695], ["Si", 0.5, 0.25, 0.1695], ["Si", 0.75, 0.0, 0.1695], ["Si", 0.5, 0.75, 0.1695], ["Si", 0.75, 0.5, 0.1695], ["Si", 0.125, 0.125, 0.1271], ["Si", 0.375, 0.375, 0.1271], ["Si", 0.125, 0.625, 0.1271], ["Si", 0.375, 0.875, 0.1271], ["Si", 0.625, 0.125, 0.1271], ["Si", 0.875, 0.375, 0.1271], ["Si", 0.625, 0.625, 0.1271], ["Si", 0.875, 0.875, 0.1271], ["Si", 0.9955, 0.9991, 0.0843], ["Si", 0.2457, 0.2555, 0.0821], ["Si", 0.998, 0.5007, 0.0833], ["Si", 0.2483, 0.7511, 0.085], ["Si", 0.4922, 0.0043, 0.0861], ["Si", 0.755, 0.2426, 0.0828], ["Si", 0.4985, 0.4958, 0.0872], ["Si", 0.7566, 0.7478, 0.0841], ["Si", 0.1131, 0.3774, 0.037], ["Si", 0.3689, 0.1242, 0.0402], ["Si", 0.1214, 0.8762, 0.0428], ["Si", 0.3566, 0.602, 0.0466], ["Si", 0.6267, 0.3779, 0.0451], ["Si", 0.8633, 0.1003, 0.0365], ["Si", 0.6075, 0.8629, 0.049], ["Si", 0.8885, 0.631, 0.0375], ["Si", 0.0107, 0.2157, 0.9986], ["Si", 0.2209, 0.0139, 0.9981], ["Si", 0.0401, 0.7396, 0.9925], ["Si", 0.2252, 0.5238, 0.9941], ["Si", 0.5213, 0.2344, 0.0041], ["Si", 0.7008, 0.9765, 0.9973], ["Si", 0.4987, 0.7112, 0.0113], ["Si", 0.729, 0.5245, 0.0046], ["O", 0.0767, 0.5468, 0.8463], ["Hf", 0.2704, 0.5127, 0.5683], ["Si", 0.0358, 0.433, 0.8734], ["Si", 0.6042, 0.6488, 0.4828], ["O", 0.1251, 0.124, 0.8254], ["O", 0.0691, 0.1914, 0.6079], ["O", 0.3225, 0.8941, 0.875], ["Si", 0.223, 0.7959, 0.5269], ["Si", 0.9103, 0.3605, 0.489], ["O", 0.1483, 0.347, 0.8897], ["O", 0.0537, 0.8792, 0.7381], ["O", 0.5739, 0.6835, 0.742], ["O", 0.6271, 0.179, 0.538], ["O", 0.4317, 0.9788, 0.4631], ["Si", 0.428, 0.388, 0.8118], ["Si", 0.4738, 0.7934, 0.6669], ["Hf", 0.116, 0.0583, 0.5718], ["N", 0.8582, 0.8894, 0.8783], ["N", 0.6195, 0.111, 0.9846], ["Hf", 0.8963, 0.5525, 0.66], ["O", 0.3937, 0.8678, 0.6999], ["O", 0.2587, 0.4058, 0.5183], ["Si", 0.3858, 0.0421, 0.8773], ["O", 0.1409, 0.3549, 0.665], ["O", 0.6934, 0.2981, 0.7314], ["O", 0.3087, 0.4169, 0.7198], ["N", 0.9092, 0.8526, 0.4484], ["O", 0.3373, 0.6352, 0.8845], ["Si", 0.3782, 0.9268, 0.5893], ["Si", 0.828, 0.2629, 0.8514], ["O", 0.9501, 0.2624, 0.9527], ["Si", 0.5457, 0.1296, 0.9395], ["O", 0.5942, 0.5394, 0.6123], ["Hf", 0.2209, 0.8263, 0.7199], ["O", 0.6223, 0.7213, 0.8988], ["Si", 0.5913, 0.3033, 0.6928], ["Hf", 0.341, 0.3331, 0.9118], ["N", 0.5386, 0.4494, 0.689], ["N", 0.8143, 0.7828, 0.7432], ["O", 0.3013, 0.7635, 0.4773], ["N", 0.2913, 0.152, 0.8964], ["O", 0.4343, 0.6128, 0.5569], ["O", 0.376, 0.5342, 0.804], ["O", 0.4239, 0.8202, 0.6202], ["Hf", 0.2643, 0.1099, 0.7883], ["N", 0.5241, 0.0309, 0.9024], ["O", 0.9493, 0.4714, 0.9123], ["Si", 0.8201, 0.2429, 0.641], ["O", 0.0296, 0.2951, 0.5091], ["N", 0.6289, 0.1303, 0.4479], ["O", 0.2401, 0.967, 0.6017], ["Si", 0.7233, 0.8011, 0.6262], ["Si", 0.8075, 0.6009, 0.5089], ["Si", 0.4214, 0.859, 0.4915], ["Hf", 0.1665, 0.5191, 0.6884], ["N", 0.6623, 0.598, 0.5292], ["N", 0.4545, 0.7612, 0.9617], ["Si", 0.3462, 0.6526, 0.8352], ["O", 0.292, 0.4471, 0.9571], ["O", 0.5537, 0.4194, 0.7834], ["Hf", 0.8863, 0.6018, 0.7576], ["O", 0.274, 0.912, 0.7788], ["O", 0.2103, 0.2372, 0.4597], ["O", 0.788, 0.4723, 0.7832], ["Hf", 0.294, 0.7654, 0.9313], ["O", 0.1485, 0.8042, 0.6635], ["O", 0.0694, 0.5907, 0.6376], ["O", 0.2488, 0.1588, 0.728], ["N", 0.4079, 0.0385, 0.8249], ["O", 0.5522, 0.343, 0.4845], ["O", 0.125, 0.1262, 0.9829], ["Si", 0.1808, 0.282, 0.5069], ["O", 0.2141, 0.1653, 0.5352], ["O", 0.0604, 0.995, 0.907], ["N", 0.8611, 0.7273, 0.6306], ["O", 0.2696, 0.6492, 0.7275], ["O", 0.4692, 0.2267, 0.7072], ["O", 0.6933, 0.9858, 0.834], ["Si", 0.5757, 0.6285, 0.5714], ["N", 0.6928, 0.8825, 0.9539], ["N", 0.0024, 0.537, 0.7144], ["N", 0.9807, 0.9465, 0.5996], ["O", 0.1242, 0.4172, 0.5865], ["Hf", 0.6698, 0.8942, 0.8882], ["O", 0.8601, 0.4657, 0.5204], ["O", 0.3583, 0.4708, 0.6228], ["Si", 0.8403, 0.9902, 0.8379], ["O", 0.8783, 0.1157, 0.6633], ["O", 0.4386, 0.3737, 0.8612], ["N", 0.6332, 0.7957, 0.671], ["Si", 0.0038, 0.775, 0.484], ["O", 0.6361, 0.7602, 0.5871], ["Si", 0.9377, 0.8484, 0.7674], ["Si", 0.0626, 0.3342, 0.6229], ["Hf", 0.108, 0.1521, 0.8836], ["Hf", 0.4435, 0.5611, 0.7345], ["O", 0.7355, 0.9581, 0.6171], ["Si", 0.3601, 0.8914, 0.8207], ["Si", 0.6098, 0.7433, 0.9488], ["O", 0.4371, 0.6435, 0.6707], ["O", 0.9537, 0.3418, 0.8439], ["Si", 0.6955, 0.7281, 0.7155], ["N", 0.0975, 0.869, 0.5119], ["N", 0.7931, 0.2656, 0.4741], ["O", 0.3742, 0.3899, 0.4296], ["O", 0.4388, 0.7635, 0.8193], ["N", 0.1677, 0.6604, 0.9729], ["O", 0.7726, 0.4363, 0.9656], ["N", 0.3571, 0.8745, 0.5391], ["Si", 0.0778, 0.6935, 0.8358], ["O", 0.2174, 0.7108, 0.8184], ["O", 0.0769, 0.7667, 0.8807], ["Si", 0.9872, 0.866, 0.9057], ["O", 0.4738, 0.0388, 0.5938], ["O", 0.9503, 0.4378, 0.4483], ["O", 0.9124, 0.9708, 0.795], ["O", 0.7635, 0.594, 0.7027], ["N", 0.0912, 0.6598, 0.4521], ["N", 0.6279, 0.6344, 0.9874], ["N", 0.3542, 0.2804, 0.7852], ["O", 0.547, 0.7859, 0.4864], ["Si", 0.8595, 0.3692, 0.9335], ["Si", 0.4841, 0.5149, 0.6457], ["N", 0.4761, 0.262, 0.9515], ["O", 0.5063, 0.5647, 0.4585], ["Si", 0.8735, 0.0314, 0.6206], ["O", 0.8196, 0.1575, 0.5941], ["O", 0.9739, 0.81, 0.9528], ["O", 0.1886, 0.6895, 0.5618], ["O", 0.885, 0.1264, 0.8563], ["O", 0.726, 0.2681, 0.8151], ["Si", 0.646, 0.2274, 0.4911], ["Hf", 0.0457, 0.7722, 0.6156], ["Si", 0.3436, 0.2734, 0.7311], ["N", 0.6611, 0.2453, 0.6477], ["Si", 0.6938, 0.3621, 0.777], ["O", 0.7761, 0.3052, 0.8969], ["O", 0.2568, 0.9283, 0.9587], ["N", 0.975, 0.7229, 0.7989], ["Hf", 0.6278, 0.1253, 0.5962], ["N", 0.7468, 0.6527, 0.4609], ["N", 0.9072, 0.369, 0.6359], ["O", 0.9198, 0.6963, 0.5177]]}, "definitions": "The barrier for holes is the channel's valence edge less the insulator's, and that for electrons is the insulator's conduction edge less the channel's. By our own rule, the glass's valence edge passes over one filled level for every 20 anions, which in oxides usually puts it 0.2 to 0.7 eV under the highest, and with nitrogen can put it further. Its conduction edge passes over up to as many empty levels that are spread over fewer than ten atoms.", "run_times": ["r²SCAN and HSE06 on the channel's crystal in our DFT code (8 atoms): 26 s on 16 vCPUs (Intel Xeon).", "melt, quench and vibrations of the glass with PET-MAD, 6 runs (118 atoms): 1,035 to 2,835 s each on 4 vCPUs (AMD EPYC, Intel Xeon).", "r²SCAN relaxation of the glass in our DFT code, 6 runs (118 atoms): 209 to 656 s each on 16 vCPUs (AMD EPYC, Intel Xeon).", "levels of the glass in our DFT code, once with HSE06 and twice with dielectric-dependent PBE0, 6 runs (118 atoms): 405 to 1,220 s each on 16 vCPUs (AMD EPYC, Intel Xeon).", "melt and quench of the insulator on the channel with PET-MAD, 10 runs (231 atoms): 681 to 1,693 s each on 16 vCPUs (AMD EPYC, Intel Xeon).", "r²SCAN relaxation of the stack in our DFT code, 10 runs (231 atoms): 125 to 315 s each on 16 vCPUs (AMD EPYC, Intel Xeon)."]}